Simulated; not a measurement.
{"formula": "Ta4Sb", "space_group": "I4/m", "property": "Bader charges", "method": {"name": "r²SCAN, with Bader's analysis of the density", "program": "our DFT code", "known_error": "In our tests on over 100 crystals, our DFT code's and VASP's mean charges of an element differed by 0.01 e in the median, and by about 0.3 e at most, in perchlorates, where our DFT code's match a calculation with all the electrons."}, "notes": ["A Bader charge is not an oxidation state: in a salt it's usually smaller, and in an alloy it also counts how the atoms share the space.", "Our own script averages the atoms' charges, and gives any maximum of the density on a bond between two like atoms of a non-metal or metalloid to those atoms.", "Electrons between the atoms, as in an electride, count as an atom's unless the density has a maximum there.", "The values leave out spin–orbit coupling."], "structure": {"cell": {"a": 7.298, "c": 3.488}, "sites": [["Ta", "8h", 0.1915, 0.3968, 0], ["Sb", "2a", 0, 0, 0]], "relaxed_in": "r²SCAN", "starting_structure": "a calculated one from the Alexandria database"}, "values": {"mean_charges_e": {"Ta": 0.23, "Sb": -0.9}, "mean_basin_volumes_Å3": {"Ta": 17.5, "Sb": 22.8}}, "ground_state": {"method": "r²SCAN", "program": "our DFT code", "energy_above_hull_meV_per_atom": 108, "magnetic_order": "none"}, "run_times": {"this_property": ["Our DFT code, r²SCAN single point with Bader charges (5 atoms, 1,029 k-points): 49 s on 4 vCPUs (Intel Xeon)."]}}